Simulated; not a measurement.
{"formula": "YFe4Ge2", "space_group": "P4_2/mnm", "property": "phonon spectrum", "method": {"name": "harmonic phonons by finite displacements in r²SCAN", "program": "The DFT code for the forces and phonopy 4.13 for the interpolation, with our own scripts for the force constants and sums", "known_error": "In our tests on crystals that r²SCAN makes magnetic metals, the highest optical frequency at Γ, without any longitudinal shift, was typically 4% from the measured one and at worst 19% (12 crystals), but it gave a stable ferromagnet (hcp Co) a large imaginary mode in two programs."}, "notes": ["The force constants are from frozen waves at 7 distinct wavevectors, on a superlattice that is at least 14 Å across.", "The electrons are smeared by 0.15 eV, which weakens any anomaly that comes from the Fermi surface.", "The sums over the modes are given whether or not the crystal survives to each temperature, and leave out anharmonicity, thermal expansion, the electrons' part and the spins' part.", "The k-points can move a metal's low modes far: in our tests a denser mesh raised one by half in one metal, and made a large imaginary one real in another.", "An instability that the Fermi surface causes between the calculated wavevectors could be missed, as could a weak one to a uniform strain.", "The Debye temperature is that of a Debye spectrum with the same mean frequency, and can lie far from the usual one, which rests on the sound waves.", "The dispersion's lines are in the reciprocal axes of the conventional cell, and run from Γ up to the wave that doubles the primitive cell. A point with * is interpolated, which is least sure for the lowest branches, and can make a real mode imaginary.", "The remaining notes are on the crystal's structure and ground state.", "r²SCAN puts the magnetic metals Cr, Fe and Co too low in energy beside many of their compounds, so one that has been made can seem unstable, most of all where that element is among its competing phases.", "r²SCAN can give a metal moments that are too large, or that the real one lacks, and can choose the wrong order."], "caution": "The crystal's structure or ground state is in some doubt; see the notes after the results.", "values": {"has_imaginary_modes": false, "highest_frequency_cm-1": 303, "optical_frequencies_at_gamma_cm-1": [84, 84, 93, 104, 104, 119, 127, 127, 129, 142, 146, 150, 153, 153, 158, 158, 160, 170, 183, 185, 185, 193, 204, 209, 209, 218, 225, 235, 235, 243, 246, 254, 254, 255, 266, 274, 282, 282, 302], "frequencies_at_zone_boundary_cm-1": {"X": [47, 47, 63, 63, 101, 101, 106, 106, 109, 109, 115, 115, 144, 144, 155, 155, 160, 160, 167, 167, 175, 175, 184, 184, 195, 195, 199, 199, 215, 215, 237, 237, 253, 253, 258, 258, 265, 265, 269, 269, 293, 293], "M": [61, 61, 77, 77, 78, 78, 102, 102, 130, 130, 136, 136, 144, 144, 145, 145, 152, 152, 165, 165, 167, 167, 183, 183, 186, 186, 198, 198, 210, 210, 252, 252, 254, 254, 259, 259, 263, 263, 278, 278, 286, 286], "Z": [74, 74, 83, 83, 104, 104, 106, 106, 109, 109, 128, 128, 146, 146, 150, 150, 157, 157, 172, 172, 173, 173, 187, 187, 197, 197, 214, 214, 215, 215, 225, 225, 235, 235, 247, 247, 284, 284, 290, 290, 296, 296], "A": [76, 76, 77, 77, 104, 104, 105, 105, 126, 126, 127, 127, 128, 128, 150, 150, 168, 168, 171, 171, 179, 179, 187, 187, 199, 199, 213, 213, 216, 216, 228, 228, 246, 246, 254, 254, 272, 272, 281, 281, 303, 303], "R": [80, 80, 83, 83, 96, 96, 113, 113, 120, 120, 123, 123, 132, 132, 150, 150, 156, 156, 170, 170, 180, 180, 186, 186, 198, 198, 204, 204, 224, 224, 232, 232, 232, 232, 247, 247, 280, 280, 288, 288, 298, 298]}, "dispersion_cm-1": {"(ζ, 0, 0)": {"ζ = 0": [0, 0, 0, 84, 84, 93, 104, 104, 119, 127, 127, 129, 142, 146, 150, 153, 153, 158, 158, 160, 170, 183, 185, 185, 193, 204, 209, 209, 218, 225, 235, 235, 243, 246, 254, 254, 255, 266, 274, 282, 282, 302], "ζ = 1/4*": [20, 34, 53, 72, 85, 93, 105, 105, 117, 119, 120, 135, 143, 145, 146, 151, 152, 162, 162, 170, 176, 177, 183, 183, 191, 202, 202, 211, 212, 218, 235, 242, 246, 253, 254, 255, 258, 264, 272, 278, 286, 300], "ζ = 1/2": [47, 47, 63, 63, 101, 101, 106, 106, 109, 109, 115, 115, 144, 144, 155, 155, 160, 160, 167, 167, 175, 175, 184, 184, 195, 195, 199, 199, 215, 215, 237, 237, 253, 253, 258, 258, 265, 265, 269, 269, 293, 293]}, "(ζ, ζ, 0)": {"ζ = 0": [0, 0, 0, 84, 84, 93, 104, 104, 119, 127, 127, 129, 142, 146, 150, 153, 153, 158, 158, 160, 170, 183, 185, 185, 193, 204, 209, 209, 218, 225, 235, 235, 243, 246, 254, 254, 255, 266, 274, 282, 282, 302], "ζ = 1/4*": [32, 42, 73, 77, 83, 92, 96, 99, 116, 117, 134, 136, 144, 144, 145, 146, 159, 160, 162, 167, 170, 183, 185, 185, 190, 195, 196, 207, 208, 214, 240, 250, 250, 254, 254, 258, 259, 263, 270, 280, 284, 297], "ζ = 1/2": [61, 61, 77, 77, 78, 78, 102, 102, 130, 130, 136, 136, 144, 144, 145, 145, 152, 152, 165, 165, 167, 167, 183, 183, 186, 186, 198, 198, 210, 210, 252, 252, 254, 254, 259, 259, 263, 263, 278, 278, 286, 286]}, "(0, 0, ζ)": {"ζ = 0": [0, 0, 0, 84, 84, 93, 104, 104, 119, 127, 127, 129, 142, 146, 150, 153, 153, 158, 158, 160, 170, 183, 185, 185, 193, 204, 209, 209, 218, 225, 235, 235, 243, 246, 254, 254, 255, 266, 274, 282, 282, 302], "ζ = 1/4*": [44, 44, 82, 82, 99, 106, 107, 113, 113, 118, 124, 129, 129, 131, 151, 151, 151, 165, 165, 165, 170, 170, 171, 201, 205, 205, 210, 216, 216, 224, 226, 226, 228, 251, 251, 252, 257, 272, 287, 289, 289, 300], "ζ = 1/2": [74, 74, 83, 83, 104, 104, 106, 106, 109, 109, 128, 128, 146, 146, 150, 150, 157, 157, 172, 172, 173, 173, 187, 187, 197, 197, 214, 214, 215, 215, 225, 225, 235, 235, 247, 247, 284, 284, 290, 290, 296, 296]}}, "density_of_states": {"bin_width_cm-1": 20, "percent_of_modes": [0, 1, 2, 5, 7, 8, 8, 12, 9, 10, 9, 8, 7, 7, 8, 0]}, "mean_frequency_cm-1": 179, "mean_frequency_by_element_cm-1": {"Y": 145, "Fe": 184, "Ge": 185}, "debye_temperature_of_the_mean_frequency_K": 343, "widest_gap_cm-1": 0, "zero_point_energy_meV_per_atom": 33.2, "vibrational_free_energy_meV_per_atom": {"50 K": 33, "100 K": 30, "200 K": 12, "298 K": -15, "600 K": -144, "1000 K": -373}, "vibrational_entropy_J_per_K_mol_atoms": {"50 K": 2.7, "100 K": 9.8, "200 K": 22.7, "298 K": 31.7, "600 K": 48.5, "1000 K": 61.1}, "isochoric_heat_capacity_J_per_K_mol_atoms": {"50 K": 6.0, "100 K": 14.9, "200 K": 21.5, "298 K": 23.3, "600 K": 24.5, "1000 K": 24.8}, "isochoric_specific_heat_at_298_K_J_per_g_K": 0.356, "mean_on_site_force_constant_N_per_m": {"Y": 119, "Fe": 126, "Ge": 171}, "rms_displacement_along_one_axis_at_298_K_Å": {"Y": 0.081, "Fe": 0.09, "Ge": 0.085}, "rms_displacement_along_one_axis_at_0_K_Å": {"Y": 0.038, "Fe": 0.045, "Ge": 0.04}, "rms_displacement_by_axis_at_298_K_Å": {"Y": {"c": 0.079, "perpendicular to c": 0.081}, "Fe": {"c": 0.103, "perpendicular to c": 0.082}, "Ge": {"c": 0.084, "perpendicular to c": 0.085}}}, "structure": {"cell": {"a": 7.727, "c": 3.562}, "sites": [["Y", "2a", 0, 0, 0], ["Fe", "8i", 0.1515, 0.5774, 0], ["Ge", "4f", 0.2825, 0.2825, 0]], "relaxed_in": "r²SCAN", "starting_structure": "a calculated one from the Materials Cloud three-dimensional crystals database, as copied in the data set Massive Atomic Diversity"}, "ground_state": {"method": "r²SCAN", "program": "dft", "energy_above_hull_meV_per_atom": 69, "magnetic_order": "ferromagnetic"}, "notes_on_the_results": {"notes": ["The zone's boundary is listed only where a wave doubles the cell. The softest mode there has 51% of its kinetic energy on Fe, 32% on Ge and 17% on Y, and moves the atoms mostly along c.", "The spectrum has no gap wider than 6 cm⁻¹.", "The forces are those of its calculated ferromagnetic order at 0 K.", "The remaining notes are on the crystal's structure and ground state.", "Another structure of this formula, one from the Materials Project in space group Pnnm, lies 26 meV per atom below the crystal."]}, "run_times": {"this_property": ["r²SCAN single point, 44 runs (spin-polarised): from 25 s (14 atoms, 512 k-points) to 12 min (56 atoms, 128 k-points) on 16 vCPUs (AMD EPYC), summing to 4.0 h.", "phonopy, phonon spectrum and thermal properties from given force constants (14 atoms): 2 s on 4 vCPUs (AMD EPYC).", "phonopy, phonon density of states from given force constants (14 atoms): 2 s on 4 vCPUs (AMD EPYC).", "phonopy, phonon dispersion from given force constants (14 atoms): 1 s on 4 vCPUs (AMD EPYC).", "Together these used 63 vCPU-hours."]}}